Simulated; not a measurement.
{"material": "amorphous SiO₂/largely crystalline HfO₂ with an oxide layer of 75% P and 25% Y", "family": "dipole layers between amorphous silica and largely crystalline hafnia", "design": {"dopant": "P", "codopant": "Y", "share": 25}, "added_cations_1e14_per_cm2": {"P": 5.44, "Y": 1.81}, "method": "Learned potentials made this structure. NEP89 quenched the two films, and PET-MAD relaxed them, and then, with every mass set to 25 u, melted the middle of the stack at 5000 K, held it at 3200 K for 4.5 ps, cooled it to 1400 K in 9 ps and then to 100 K, and relaxed it. r²SCAN at 500 eV (PAW, Γ point, dipole correction) then relaxed it for up to 12 steps, towards 0.12 eV/Å. Atoms tagged 0 stayed where the potentials put them, and those tagged 2 moved as one body. The undoped stacks' and crystalline oxides' values were calculated beforehand in the DFT code, with the same PAW files. A threshold shift is the vacuum step of a blank, which is the same stack with a layer of HfO₂, less this stack's. Each film's order is measured by the strongest Bragg peak of its outermost 12 cations, which is 1 in a perfect crystal. With only that many atoms, even a glass has a sizeable peak by chance. They are mostly atoms that are held during the melt, so either film can be less ordered nearer the layer. A cell counts only if a chain of bonds to oxygen joins the silica to the hafnia. By our own rule, a bond is within 1.25 times the sum of two covalent radii, or 3.1 Å for Ag, Cd, Hg, Tl, Pb, Bi and Po. This test wasn't applied to the blank's cells, or to those of the check against measurements. In trials with P alone, no chain of bonds joined the silica to the hafnia in 3 of 16 cells. The shift of such a cell is that of two separate faces with the oxide between them, and not of a bonded gate stack.", "check_against_measurements": "This method missed its check: for six elements, differences between mean shifts were 0.32 V off, where 0.25 was allowed and predicting no change gives 0.44. That supports a large change's direction, and not its size. The other quantities are unchecked. No measured shift was compared for P. Measured with Y alone, in other stacks: −0.14 V for 0.1 nm of its oxide, and −0.22 V for 0.7 nm (Zheng et al., IEEE Transactions on Electron Devices, 2022).", "limits": "There is no silicon channel, gate metal or fixed charge, and the layer was put at the interface by hand. The potentials have no explicit long-range electrostatics. PET-MAD's energies favour large dipoles more than r²SCAN's do, so it probably exaggerates differences between layers. The slab's free faces can set its gap. The melt's height is fixed by an assumed volume for each oxide, which the added thickness mostly repeats.", "zero_of_the_shifts": "The blank only adds HfO₂ to HfO₂, which should shift nothing, yet its vacuum step lies 0.26 ± 0.05 V from that of the stack with no layer, for an unknown cause. So the zero of these shifts is unsure by about that much, and those from the blank were mostly more negative than the measured ones.", "threshold_shift_of_all_cells_V": {"mean": -0.42, "standard_error": 0.111, "cells": 114, "mean_from_the_stack_with_no_layer": -0.139}, "r2SCAN": {"vacuum_step_hafnia_less_silica_eV": -2.185, "slab_gap_eV": 3.667, "highest_filled_state_shares": {"Si": 0.03, "O": 0.95, "Hf": 0.0, "Y": 0.02, "P": 0.0}, "lowest_empty_state_shares": {"Si": 0.0, "O": 0.39, "Hf": 0.61, "Y": 0.0, "P": 0.0}, "threshold_shift_V": 0.766, "largest_force_left_eV_per_angstrom": 0.112, "dopants": {"P": {"effective_coordination_number": 3.97, "oxygen_bond_angstrom": 1.538, "share_of_its_oxygens_on_Si": 0.08, "share_of_its_oxygens_on_Hf": 0.71}, "Y": {"effective_coordination_number": 5.34, "oxygen_bond_angstrom": 2.281, "share_of_its_oxygens_on_Si": 0.3, "share_of_its_oxygens_on_Hf": 0.2}}, "strongest_Bragg_peak_of_the_outermost": {"Hf": 1.0, "Si": 0.66}, "fewest_bonds_to_cut_to_part_the_films": 6, "Si_O_Si_bridges": 45, "oxygens_on_one_Si": 6, "O_O_bonds": 0}, "structure_from_the_learned_potentials": {"cell_angstrom": [10.5, 10.5, 30.0], "elements": "Si O O Si Si Si Si O O Si Si O Si O O O O O O Si O O Si O O O O Si O Si O Si O O O O O O Si O O O Si O Si O Si Si O Si O Si Si O O Si O O O O O O O Si O Si O O O O O O O O O Hf Hf Hf O O O Hf O Hf O Hf O Hf Hf Hf O O O Hf O O Hf Hf O O Hf Hf O O O Hf O O Hf O O Hf O O O O O Hf Hf O O Hf O O Hf O O Hf Hf O O O O O O O O O O O Hf O O O O O Y O O O O O O O O O Y O P P O O O P O P P P O O", "tags": "00011000001101010111011001100101111101110100111110001101111001001010101012121222221222212211211211212121112211121121212211221222211121121121112211111111111111111111111111", "positions_angstrom": [[0.76, 0.581, 5.876], [4.452, 4.374, 8.042], [8.65, 3.185, 6.765], [4.265, 3.291, 11.941], [9.891, 4.563, 10.587], [4.683, 7.5, 6.576], [5.706, 1.906, 5.969], [0.191, 9.733, 6.583], [2.17, 0.05, 5.224], [8.631, 1.666, 6.176], [6.215, 6.91, 10.494], [4.658, 6.712, 10.17], [9.533, 9.768, 7.726], [1.07, 5.007, 13.78], [4.379, 6.017, 5.963], [0.552, 3.706, 11.436], [1.183, 1.844, 6.802], [1.855, 9.168, 17.558], [5.845, 3.601, 12.29], [8.183, 10.324, 12.548], [5.341, 3.475, 5.704], [5.787, 10.238, 9.297], [7.244, 4.531, 12.252], [3.704, 10.429, 7.479], [3.813, 7.754, 7.932], [4.193, 9.847, 11.301], [10.489, 6.094, 10.832], [9.352, 4.511, 7.369], [2.787, 3.875, 6.065], [1.395, 3.703, 12.872], [4.206, 8.718, 5.585], [1.892, 6.355, 14.113], [10.261, 10.102, 9.148], [7.439, 7.541, 16.46], [3.91, 10.168, 16.494], [6.806, 0.239, 11.734], [7.197, 1.58, 5.426], [6.404, 8.391, 11.033], [3.266, 4.265, 9.12], [6.676, 6.014, 11.745], [8.646, 0.603, 7.419], [4.017, 3.827, 10.443], [1.56, 3.396, 7.013], [2.054, 3.38, 8.558], [3.313, 7.086, 9.36], [1.027, 2.392, 13.744], [0.928, 7.35, 11.316], [3.224, 0.638, 11.018], [2.219, 7.771, 10.353], [7.62, 7.162, 7.724], [9.89, 1.242, 5.183], [4.726, 0.668, 8.509], [5.779, 9.847, 10.884], [3.82, 1.726, 12.067], [8.622, 8.436, 7.721], [0.116, 10.163, 10.737], [7.154, 6.702, 9.201], [3.683, 1.262, 9.582], [8.408, 4.139, 11.16], [9.582, 4.357, 8.965], [0.354, 4.46, 6.734], [0.009, 8.642, 11.225], [4.675, 0.869, 5.249], [4.265, 4.461, 6.418], [9.441, 0.359, 11.617], [3.661, 10.243, 5.854], [2.539, 5.703, 9.109], [8.454, 5.859, 7.14], [1.363, 7.302, 12.895], [5.608, 1.663, 7.586], [8.06, 0.878, 13.812], [6.298, 7.531, 6.837], [9.407, 3.663, 18.983], [6.481, 1.662, 24.815], [3.997, 3.068, 18.983], [5.043, 1.661, 23.289], [5.819, 1.665, 19.35], [10.298, 5.157, 23.285], [6.155, 10.41, 23.002], [8.926, 5.155, 24.753], [3.629, 6.917, 22.81], [10.293, 1.661, 23.286], [4.708, 1.501, 21.035], [5.04, 8.662, 23.295], [3.627, 10.414, 22.806], [7.628, 10.41, 24.387], [8.887, 3.401, 22.801], [2.964, 6.784, 20.735], [7.631, 6.909, 24.387], [7.632, 3.406, 24.385], [9.963, 5.013, 21.25], [0.393, 3.659, 16.386], [3.67, 8.666, 24.767], [0.003, 4.808, 17.875], [5.565, 2.338, 17.351], [8.881, 6.911, 22.802], [3.024, 0.104, 20.789], [9.03, 0.002, 20.682], [1.229, 8.662, 24.814], [2.05, 1.775, 20.952], [2.378, 6.911, 24.391], [8.555, 3.358, 20.674], [6.164, 3.409, 22.994], [10.423, 10.457, 19.333], [9.514, 6.244, 16.704], [3.02, 3.465, 20.781], [0.915, 3.409, 22.994], [6.487, 5.157, 24.815], [0.426, 1.935, 15.569], [9.96, 8.564, 21.1], [5.186, 4.902, 17.834], [2.38, 3.409, 24.388], [7.525, 5.387, 20.992], [9.817, 1.76, 21.26], [0.907, 6.911, 23.001], [0.174, 6.685, 19.299], [0.905, 10.412, 23.0], [9.117, 6.67, 20.661], [2.376, 10.412, 24.391], [8.922, 8.661, 24.757], [9.236, 8.46, 17.975], [3.041, 5.822, 17.183], [3.671, 1.662, 24.763], [3.636, 3.408, 22.805], [6.144, 5.492, 19.613], [6.156, 6.912, 23.003], [1.234, 5.158, 24.814], [10.292, 8.662, 23.287], [5.047, 5.158, 23.29], [8.029, 4.918, 13.578], [6.598, 3.492, 19.716], [2.133, 8.745, 20.574], [8.878, 10.412, 22.8], [2.047, 5.114, 21.048], [7.61, 1.296, 20.092], [6.482, 8.66, 24.817], [4.64, 5.323, 20.967], [7.402, 8.916, 20.609], [1.229, 1.664, 24.816], [5.86, 10.002, 18.918], [0.602, 8.662, 19.058], [3.027, 3.961, 12.757], [3.675, 5.16, 24.759], [8.921, 1.656, 24.76], [1.886, 4.738, 18.356], [3.566, 3.807, 16.489], [7.644, 6.973, 14.059], [4.416, 7.16, 16.232], [9.889, 0.055, 15.352], [1.855, 1.063, 16.778], [5.779, 5.784, 14.58], [8.045, 6.389, 18.704], [8.833, 2.126, 15.812], [5.826, 7.552, 19.199], [5.564, 8.223, 14.389], [3.539, 6.625, 13.896], [5.793, 9.136, 16.533], [7.376, 0.012, 16.06], [2.705, 10.442, 17.362], [8.57, 7.195, 17.439], [3.246, 0.338, 18.786], [1.626, 0.307, 11.013], [1.802, 6.487, 15.736], [4.808, 6.913, 14.744], [4.868, 8.931, 21.023], [4.577, 3.48, 17.556], [6.021, 8.854, 19.961], [8.494, 0.719, 15.305], [8.257, 8.833, 13.12], [3.288, 6.893, 18.837]]}, "structure_after_r2SCAN": {"cell_angstrom": [10.5, 10.5, 30.0], "elements": "Si O O Si Si Si Si O O Si Si O Si O O O O O O Si O O Si O O O O Si O Si O Si O O O O O O Si O O O Si O Si O Si Si O Si O Si Si O O Si O O O O O O O Si O Si O O O O O O O O O Hf Hf Hf O O O Hf O Hf O Hf O Hf Hf Hf O O O Hf O O Hf Hf O O Hf Hf O O O Hf O O Hf O O Hf O O O O O Hf Hf O O Hf O O Hf O O Hf Hf O O O O O O O O O O O Hf O O O O O Y O O O O O O O O O Y O P P O O O P O P P P O O", "tags": "00011000001101010111011001100101111101110100111110001101111001001010101012121222221222212211211211212121112211121121212211221222211121121121112211111111111111111111111111", "positions_angstrom": [[0.76, 0.581, 5.876], [4.452, 4.374, 8.042], [8.65, 3.185, 6.765], [4.249, 3.385, 11.96], [9.846, 4.664, 10.556], [4.683, 7.5, 6.576], [5.706, 1.906, 5.969], [0.191, 9.733, 6.583], [2.17, 0.05, 5.224], [8.631, 1.666, 6.176], [6.14, 7.013, 10.473], [4.566, 6.896, 10.227], [9.533, 9.768, 7.726], [1.043, 5.337, 13.592], [4.379, 6.017, 5.963], [0.607, 3.912, 11.328], [1.183, 1.844, 6.802], [1.54, 9.954, 17.249], [5.826, 3.678, 12.337], [8.195, 10.63, 12.451], [5.341, 3.475, 5.704], [5.74, 10.164, 9.277], [7.205, 4.637, 12.28], [3.704, 10.429, 7.479], [3.813, 7.754, 7.932], [4.202, 9.94, 11.351], [10.321, 6.239, 10.726], [9.352, 4.511, 7.369], [2.787, 3.875, 6.065], [1.389, 3.98, 12.782], [4.206, 8.718, 5.585], [1.661, 6.779, 13.906], [10.328, 10.29, 9.048], [7.144, 8.047, 16.039], [3.645, 10.738, 16.111], [6.807, 0.403, 11.602], [7.197, 1.58, 5.426], [6.401, 8.448, 11.146], [3.262, 4.278, 9.119], [6.592, 6.058, 11.673], [8.646, 0.603, 7.419], [4.032, 3.881, 10.446], [1.56, 3.396, 7.013], [2.054, 3.38, 8.558], [3.239, 7.145, 9.341], [0.853, 2.762, 13.686], [0.722, 7.537, 11.127], [3.221, 0.714, 11.035], [2.061, 7.873, 10.206], [7.62, 7.162, 7.724], [9.89, 1.242, 5.183], [4.726, 0.668, 8.509], [5.773, 9.906, 10.889], [3.756, 1.831, 12.088], [8.622, 8.436, 7.721], [0.092, 10.332, 10.641], [7.093, 6.782, 9.202], [3.721, 1.301, 9.597], [8.412, 4.231, 11.234], [9.582, 4.357, 8.965], [0.354, 4.46, 6.734], [-0.232, 8.791, 10.964], [4.675, 0.869, 5.249], [4.265, 4.461, 6.418], [9.467, 0.608, 11.517], [3.661, 10.243, 5.854], [2.538, 5.717, 9.145], [8.454, 5.859, 7.14], [1.056, 7.666, 12.716], [5.608, 1.663, 7.586], [8.05, 1.293, 13.61], [6.298, 7.531, 6.837], [8.965, 4.324, 18.584], [5.924, 2.507, 24.348], [3.616, 3.756, 18.534], [4.486, 2.506, 22.822], [5.316, 2.409, 18.915], [9.741, 6.002, 22.818], [5.598, 11.255, 22.535], [8.368, 6.0, 24.286], [3.072, 7.762, 22.342], [9.736, 2.506, 22.819], [4.252, 2.261, 20.614], [4.483, 9.507, 22.828], [3.07, 11.259, 22.339], [7.071, 11.254, 23.92], [8.33, 4.246, 22.334], [2.221, 7.647, 20.348], [7.074, 7.754, 23.92], [7.074, 4.251, 23.918], [9.379, 5.858, 20.756], [0.161, 4.361, 16.288], [3.112, 9.511, 24.3], [-0.298, 5.504, 17.739], [5.166, 3.084, 16.873], [8.324, 7.756, 22.335], [2.537, 1.009, 20.349], [8.524, 0.845, 20.216], [0.672, 9.506, 24.347], [1.565, 2.664, 20.374], [1.821, 7.756, 23.924], [8.008, 4.162, 20.241], [5.607, 4.254, 22.526], [9.85, 11.304, 18.789], [9.284, 6.875, 16.443], [2.412, 4.445, 20.17], [0.357, 4.254, 22.527], [5.929, 6.002, 24.348], [0.125, 2.604, 15.48], [9.477, 9.432, 20.648], [4.727, 5.631, 17.42], [1.823, 4.254, 23.921], [6.944, 6.279, 20.609], [9.326, 2.58, 20.8], [0.35, 7.756, 22.534], [-0.074, 7.526, 19.034], [0.348, 11.257, 22.533], [8.577, 7.555, 20.222], [1.819, 11.257, 23.924], [8.364, 9.506, 24.29], [8.779, 9.089, 17.64], [2.715, 6.539, 16.938], [3.114, 2.506, 24.296], [3.079, 4.252, 22.338], [5.59, 6.264, 19.238], [5.599, 7.757, 22.536], [0.677, 6.003, 24.347], [9.735, 9.507, 22.82], [4.49, 6.003, 22.823], [7.895, 5.203, 13.596], [6.128, 4.296, 19.274], [1.606, 9.67, 20.141], [8.32, 11.257, 22.333], [1.45, 5.972, 20.898], [7.07, 2.125, 19.788], [5.924, 9.505, 24.35], [4.027, 6.082, 20.497], [6.977, 9.59, 20.18], [0.671, 2.509, 24.348], [5.571, 10.782, 18.48], [0.119, 9.539, 18.608], [3.025, 4.116, 12.746], [3.118, 6.005, 24.292], [8.364, 2.501, 24.293], [1.634, 5.351, 18.364], [3.095, 4.544, 16.106], [7.391, 7.301, 13.744], [4.098, 7.741, 15.93], [9.681, 0.659, 15.434], [1.716, 1.82, 16.47], [5.493, 6.236, 14.4], [7.669, 6.998, 18.317], [8.516, 2.734, 15.563], [5.452, 8.352, 18.62], [5.308, 8.671, 14.059], [3.282, 7.065, 13.649], [5.529, 9.687, 16.189], [7.105, 0.588, 15.817], [2.497, 11.134, 17.002], [8.232, 7.779, 17.069], [3.091, 1.066, 18.394], [1.625, 0.359, 11.006], [1.466, 7.065, 15.493], [4.551, 7.393, 14.473], [4.444, 9.683, 20.528], [4.158, 4.188, 17.11], [5.605, 9.606, 19.492], [8.292, 1.273, 15.155], [8.269, 9.186, 13.117], [2.862, 7.69, 18.512]]}, "notes_on_the_results": {"note": "This is one small cell. Its step scatters from cell to cell by 0.6 to 1.2 V, depending on the layer, so only the mean of many is a prediction. A state's shares are as the DFT code divides it among the atoms, and another division would give other shares. In 26 of the 114 cells in the mean, cutting 3 bonds or fewer would part the two films. The other 88 have a mean shift of −0.44 ± 0.13 V."}, "run_times": ["melt and quench of 2 cells with the learned potential PET-MAD, 64 runs (170 atoms): 2,610 to 5,539 s each on 4 vCPUs (AMD EPYC, Intel Xeon).", "r²SCAN relaxation, 128 runs (170 atoms): 126 to 662 s each on 16 vCPUs (AMD EPYC, Intel Xeon).", "HSE06 single point, 3 runs (170 atoms): 481 to 887 s each on 16 vCPUs (AMD EPYC, Intel Xeon)."]}